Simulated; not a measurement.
{"formula": "P4S6", "space_group": "P2_1/m", "property": "Bader charges", "method": {"name": "r²SCAN+rVV10, with Bader's analysis of the density", "program": "our DFT code", "known_error": "In our tests on over 100 crystals, our DFT code's and VASP's mean charges of an element differed by 0.01 e in the median, and by about 0.3 e at most, in perchlorates, where our DFT code's match a calculation with all the electrons."}, "notes": ["Sites are numbered by element in the order of the structure's list, and are given only where an element's atoms differ by 0.05 e or more.", "A Bader charge is not an oxidation state: in a salt it's usually smaller, and in an alloy it also counts how the atoms share the space.", "Our own script averages the atoms' charges, and gives any maximum of the density on a bond between two like atoms of a non-metal or metalloid to those atoms.", "The remaining notes are on the crystal's structure and ground state.", "In a crystal of molecules, the gap in r²SCAN+rVV10 was typically 35 to 45% narrower than by G₀W₀ in our tests."], "structure": {"cell": {"a": 6.621, "b": 10.584, "c": 6.728, "beta": 90.53}, "sites": [["P", "2e", 0.1826, 0.25, 0.391], ["P", "2e", 0.7089, 0.25, 0.5216], ["P", "4f", 0.2516, 0.6112, 0.7321], ["S", "2e", 0.6465, 0.25, 0.0602], ["S", "2e", 0.9908, 0.25, 0.6498], ["S", "4f", 0.0653, 0.0893, 0.2408], ["S", "4f", 0.3958, 0.0469, 0.7488]], "relaxed_in": "r²SCAN+rVV10", "starting_structure": "a calculated one from the Materials Project"}, "values": {"mean_charges_e": {"P": 1.01, "S": -0.68}, "charges_of_unlike_sites_e": {"P1": 0.9, "P2": 0.56, "P3": 1.3, "S1": -0.55, "S2": -0.62, "S3": -0.56, "S4": -0.89}, "mean_basin_volumes_Å3": {"P": 15.2, "S": 29.1}}, "ground_state": {"method": "r²SCAN+rVV10", "program": "our DFT code", "energy_above_hull_meV_per_atom": 15, "magnetic_order": "none"}, "notes_on_the_results": {"notes": ["The remaining notes are on the crystal's structure and ground state.", "Another structure of this formula, one from the Materials Project in space group P2_1/c, made of separate P₄S₆ molecules whose atoms are bonded differently, lies 5 meV per atom below the crystal."]}, "run_times": {"this_property": ["Our DFT code, r²SCAN+rVV10 single point with Bader charges (20 atoms, 90 k-points): 17 s on 16 vCPUs (AMD EPYC)."]}}